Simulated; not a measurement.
{"step": "NbF5* → NbF4* + F*", "covered_by": "Nb*, 26 in the cell, or 16.9 a nm²", "face": "NbSi₂(10-12)", "about": "Part of a network of reactions for the thermal atomic layer deposition of NbSi2 on itself. The slab was cut from the crystal at rev-vdW-DF2's lattice (a = 4.810, c = 6.607 Å), and is 7.6 Å thick, with its lowest 52% of atoms held and Si outermost. In rev-vdW-DF2 it had the lowest surface energy, by only 1 to 3%, of 24 endings of 6 low-index faces that aren't polar, each in its smallest cell, at chemical potentials midway between those of the film's equilibria with its two neighbouring solids. In rev-vdW-DF2's tests of this slab with Cl, CO and an adatom, a finer k-mesh than the energies' moved an energy of adsorption by up to 0.006 eV (0.5%), a wider cell (where the site was the same) by 0.01 eV (1.0%), and more held layers by 0.03 eV (2.5%), where the percentages are of those energies' mean size.", "method": "Plane-wave PAW DFT in our DFT code. rev-vdW-DF2 made the structures and vibrations, from starts that learned potentials proposed, and r²SCAN+rVV10, optB88-vdW and RPBE are single points on those structures. optB88-vdW is close kin to rev-vdW-DF2, so their agreement shows little. RPBE has no dispersion, so it binds large fragments too weakly, to the slab and to each other. A star marks what is adsorbed. Energies are electronic, with no zero-point energy unless they say so. PET-MAD ran with D3 dispersion. The slab is Nb27Si60, with its lowest 45 atoms held, in a cell of 1.53 nm² by 25 Å, with a dipole correction. Its k-mesh is 2×2 shifted for structures and 3×3 shifted for energies, which are extrapolated from a Gaussian smearing of 0.2 eV. Each energy had a search for lower electronic states. rev-vdW-DF2's also tested for a magnet, and the other methods have spin only where it found one. In a bond or a structure the slab's atoms are marked (s) and the layer's (l), and z is from the slab's highest atom under the layer alone. Atoms count as bonded within 1.22 times the sum of their covalent radii plus 0.1 Å, and hollows of different stacking aren't told apart. Wavenumbers are with the slab held still, so by the reduced mass the stretch of a bond to one of its atoms is too low, by up to about half where that atom is much the lighter. The layer is held still too, so the stretch of a heavy atom's bond to one of its light atoms can be several times too low. The layer serves as the surface. Its atoms stay near their places in the lowest arrangement found in which all touch the slab, and none of the slab's moves by over about 1.8 Å. Each energy is taken against that layer alone. Whatever the equation names is added to the whole layer. Whether such a layer would form, or last at a process's temperature, isn't tested here. Each reactant and product is at its lowest found, in a cell of its own with the whole layer.", "the_layer_alone_in_rev-vdW-DF2": {"copies_by_their_bonds": {"Nb to 1 Si": 9, "Nb to 1 Nb and 2 Si": 4, "Nb to 2 Nb and 5 Si": 3, "Nb to 1 Nb and 3 Si": 3, "Nb to 3 Nb and 4 Si": 3, "Nb to 2 Nb and 3 Si": 2, "Nb to 1 Nb and 1 Si": 1, "Nb to 2 Nb and 4 Si": 1}, "contacts_of_bonding_length_between_copies": {"Nb–Nb": 82}, "it_rebuilds_the_face": "It moves atoms of the slab by up to about 1.8 Å."}, "search": "The learned potential PET-MAD began 18 scans and 40 guesses with the bonds half made, and refined the lowest. DFT tried 3 of its lowest paths, and a lower one may exist. Moves between sites are taken to be faster than the step.", "known_errors": ["Against 15 barriers of small molecules on Ru, Rh, Ir and NiAl, derived from measurements (three are those of functionals that match molecular beams, one of them RPBE), the mean absolute error was 0.41 eV (46% of the mean size) in rev-vdW-DF2, 0.50 (55%) in r²SCAN+rVV10, 0.35 (39%) in optB88-vdW and 0.16 (18%) in RPBE. On average rev-vdW-DF2 put the 7 from the gas 0.56 eV (77%) too low, the 5 splittings on the surface 0.29 eV (31%) too low and the 3 recombinations 0.28 eV (22%) too high. In rev-vdW-DF2, 29 differences between them of over 0.2 eV (0.87 on average) were 58% off, and 86% had the right sign. So rev-vdW-DF2 missed our pass mark (0.2 eV and 25%, with differences under 50% off and 85% right in sign). RPBE met it. Trends between faces are barely tested. No measured case had a halogen, a precursor or a large ligand, or was on Mo or a silicide.", "In all 26 whole reactions that were checked against tabulated enthalpies (of metal halides, carbonyls and RuO₄), all four methods put the way from the gaseous precursor to the film too far uphill, by a mean 1.6 to 1.9 eV a molecule (47% to 57% of the mean size). Their spread doesn't show this error, and how it's shared among the steps is unknown.", "That check is of clean faces. Among spectators only two values were checked, water's binding among O on Ru and CO's barrier to burning among O on Rh (with 0.44 of a layer, against the measured 0.5), and the mean absolute error was 0.18 eV (20% of the mean size) in rev-vdW-DF2, 0.33 (37%) in r²SCAN+rVV10, 0.18 (21%) in optB88-vdW and 0.27 (30%) in RPBE. These are too few for a pass.", "A lower arrangement may exist. A fragment that is no step's reactant has seldom had such a start.", "Of 161 random states and tops on covered faces, a search twice as long from another seed found one lower by over 0.1 eV for 29 (18%), by 1.12 eV at most, and only a higher one for 25. It found one for 1 of the 2 that had none.", "In 14 random cases with no spin in the narrower cells, VASP's r²SCAN+rVV10 gave the saddles' heights over their two ends within 0.008 eV of this program's on average (1.0% of their mean size), and 0.04 eV at worst."], "outcome": "On the lowest proposed path DFT couldn't converge this step's saddle, so the barrier is only an estimate, which may be too high or too low. The top is no stationary point: DFT relaxed it with its reacting coordinates held where PET-MAD's path was highest, and with springs on any other bond within the adsorbate that was about to part. ", "top_above_the_free_molecule_eV": {"clean": {"rev-vdW-DF2": -0.7, "r²SCAN+rVV10": -0.99, "optB88-vdW": -0.77, "RPBE": 0.63}}, "in_rev-vdW-DF2": {"apart": {}, "at_the_top": {"bonds_to_the_slab_Å": {"Nb1–Nb(l)": [2.67, 3.05, 3.09, 3.36, 3.4], "F2–Nb(l)": [2.08], "F3–Nb(l)": [2.08], "F4–Nb(l)": [2.15], "F5–Nb(l)": [2.1], "F6–Nb(l)": [1.98]}, "own_bonds_Å": {"Nb1–F2": 2.1, "Nb1–F3": 2.07, "Nb1–F4": 2.07, "Nb1–F5": 2.07}, "bader_charge_e": -2.08, "bader_charges_e": {"Nb1": 1.52, "F2": -0.71, "F3": -0.71, "F4": -0.72, "F5": -0.73, "F6": -0.72}, "work_function_eV": {"the_layer_alone": 4.13, "with_it": 4.31}, "wavenumbers_cm-1": "73i 91 103 115 173 181 213 238 277 299 314 341 367 385 397 427 440 461", "structure_Å": "Nb1 0.00 0.00 2.91; F2 1.78 1.09 3.15; F3 -1.21 -1.67 3.04; F4 1.29 -1.46 3.62; F5 -0.51 1.99 3.17; F6 -2.52 0.57 3.69; Nb(l) -1.25 -2.01 0.99; Nb(l) 0.67 -0.47 0.36; Nb(l) 2.17 -2.34 1.86; Nb(l) -1.18 2.79 1.35; Nb(l) 1.96 1.59 1.14; Nb(l) -3.49 1.45 2.21"}}, "notes": ["In rev-vdW-DF2 the top's layer and slab, relaxed by themselves, lie 0.48 eV below the layer against which the reactant is taken, so no energy or rate is taken from the reactant's state.", "Where a top lies below the reactants or the products, the barrier is only the rise to the higher of those."], "doubts": ["Some of these results are doubtful; see the notes after them."], "notes_on_the_results": {"doubts": ["The top moves distant atoms of the slab or the layer by up to 0.93 Å, so its energy may include a change of the face itself.", "The layer itself may not last. In rev-vdW-DF2 a structure of it in which one of the slab's atoms left its site lay 1.15 eV lower, and was set aside.", "Another path has a saddle in rev-vdW-DF2, at +0.65 eV from this top."]}, "run_times": ["a search for a fragment's layers with the learned potential PET-MAD (117 atoms): 2,998 s on 16 vCPUs (AMD EPYC).", "anneals by molecular dynamics, and relaxations with a learned potential, and not DFT (113 atoms): 100 s on one shared H100.", "relaxations with a learned potential, and not DFT (113 atoms): 2 s on one shared H100.", "rev-vdW-DF2 relaxation of a slab in our DFT code, 5 runs (113 atoms): 235 to 386 s each on 16 vCPUs (AMD EPYC, Intel Xeon).", "rev-vdW-DF2 single point on a slab in our DFT code, with a search for lower electronic states, 5 runs (113 to 119 atoms): 60 to 1,003 s each on 16 vCPUs (AMD EPYC, Intel Xeon).", "a search for a fragment's poses with the learned potential PET-MAD (119 atoms): 1,541 s on 16 vCPUs (AMD EPYC).", "a search for a step's saddles with the learned potential PET-MAD, 2 runs (119 atoms): 788 to 920 s each on 16 vCPUs (Intel Xeon).", "rev-vdW-DF2 search for a saddle and its ends in our DFT code, with the learned potential PET-MAD choosing the steps (119 atoms): 1,453 s on 16 vCPUs (AMD EPYC).", "r²SCAN+rVV10 single point on a slab in our DFT code, with a search for lower electronic states, 3 runs (113 to 119 atoms): 186 to 522 s each on 16 vCPUs (AMD EPYC, Intel Xeon).", "optB88-vdW single point on a slab in our DFT code, with a search for lower electronic states, 3 runs (113 to 119 atoms): 58 to 110 s each on 16 vCPUs (AMD EPYC, Intel Xeon).", "RPBE single point on a slab in our DFT code, with a search for lower electronic states, 3 runs (113 to 119 atoms): 59 to 159 s each on 16 vCPUs (AMD EPYC, Intel Xeon).", "rev-vdW-DF2 force constants of an adsorbate by finite differences in our DFT code (119 atoms): 754 s on 16 vCPUs (AMD EPYC)."]}